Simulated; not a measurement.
{"formula": "La2Pd2In", "space_group": "Immm", "property": "plasma frequency and Fermi velocity", "method": {"name": "r²SCAN", "program": "The DFT code and BoltzTraP2 26.3.1", "known_error": "In our tests on 28 metals, its plasma frequencies missed the measured ones by 13% in the median and were mostly too high, most of all in the magnets Fe and FeSn, at 1.7 and 2.6 times the measured."}, "notes": ["BoltzTraP2 interpolated the bands from 724 irreducible k-points. The sums over the Fermi surface are at 300 K, without spin–orbit coupling. The plasma frequency is Drude's, unscreened. All electrons are taken to have one mean free path λ, which isn't calculated. Correlations that make electrons heavier are left out."], "caution": "The crystal's structure or ground state is in some doubt; see the notes after the results.", "structure": {"cell": {"a": 4.702, "b": 6.04, "c": 8.651}, "sites": [["La", "4i", 0, 0, 0.295], ["Pd", "4g", 0, 0.2724, 0], ["In", "2b", 0, 0.5, 0.5]], "relaxed_in": "r²SCAN", "starting_structure": "a guess, made by putting other elements into a known structure and scaling its cell"}, "values": {"plasma_frequency_eV": 3.75, "rms_fermi_velocity_1e5_m_per_s": 4.34, "resistivity_times_mean_free_path_1e-16_ohm_m2": 16.0, "lowest_plasma_frequency_eV": 3.59, "highest_plasma_frequency_eV": 3.96, "resistivity_times_mean_free_path_along_best_axis_1e-16_ohm_m2": 15.0, "resistivity_times_mean_free_path_along_worst_axis_1e-16_ohm_m2": 16.6}, "ground_state": {"method": "r²SCAN", "program": "dft", "energy_above_hull_meV_per_atom": 46, "magnetic_order": "none"}, "notes_on_the_results": {"notes": ["The plasma frequency is 3.96 eV along a, 3.70 along c and 3.59 along b, with a root mean square of 3.75. On their own k-mesh, these sums have 0.70 states per eV and atom at the Fermi level.", "The resistivity times λ is 15.0 × 10⁻¹⁶ Ω m² along a, 16.3 along c and 16.6 along b, with a harmonic mean of 16.0.", "The remaining notes are on the crystal's structure and ground state.", "The crystal lies 46 meV per atom above another structure of this formula, one from the Materials Project in space group P4/mbm."]}, "run_times": {"this_property": ["r²SCAN single point with band energies, 2 runs (5 atoms, 432 k-points): 22 s (bands at 106 k-points) and 44 s (bands at 268 k-points) on 4 vCPUs (Intel Xeon).", "r²SCAN single point with band energies, 3 runs (5 atoms, 432 k-points): from 11 s to 20 s (both of those: bands at 320 k-points) on 16 vCPUs (Intel Xeon), summing to 43 s.", "BoltzTraP2, band interpolation and Boltzmann transport, 3 runs (5 atoms): from 3 s (4 bands, 106 irreducible k-points) to 6 s (5 bands, 724 irreducible k-points) on 4 vCPUs (AMD EPYC), summing to 14 s.", "Together these used 17 vCPU-minutes."]}}